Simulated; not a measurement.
{"formula": "BaCaCuO3", "space_group": "C2/m", "property": "relaxed structure and formation energy", "method": {"name": "r²SCAN+U (U = 3 eV on Cu)", "program": "dft", "known_error": "On oxides, oxysalts and halides of mono- and divalent Cu in our tests, each left out of the fit of its elements' energies, it missed measured formation enthalpies by 0.02 eV per atom on average. Its competing phases and elements may have used any of our builds. Put on one zero, their energies agreed within 0.13 meV per atom in nine of ten, but about one magnetic run in fifty ended in another state."}, "notes": ["A learned potential took the relaxation's first steps, and DFT finished it. No distortion of lower symmetry was looked for, except any that an order of spins or orbitals brings, so the crystal may be unstable against one.", "The hull is built from a list of measured and predicted phases of these elements, in the same method. Most of those were relaxed by a learned potential and then loosely by DFT, which in a few left the potential's cell as it was.", "The energies of the metals with a U, and of O₂, F₂ and Cl₂, each have a shift that is fitted to measured formation enthalpies.", "A label such as O1 counts that element's sites, in the structure's order.", "The formation energy is relative to bcc Ba, fcc Ca, Cu's fitted energy and O₂'s fitted energy.", "Our list of phases has no other structure of this formula, so none was compared.", "Its gap is called direct or indirect in the zone of the magnetic cell, which is twice as large as the crystal's primitive cell and folds its bands.", "In our tests on ten oxides and oxychlorides of divalent Cu, the gap in r²SCAN with a U missed measured ones by 0.4 eV on average, and was from 1.0 too narrow to 0.4 too wide.", "r²SCAN+U can choose the wrong magnetic order, or give one to a crystal that really has none."], "caution": "Some of these results are doubtful; see the notes after them.", "structure": {"cell": {"a": 13.048, "b": 3.909, "c": 7.135, "beta": 105.4}, "sites": [["Ba", "4i", 0.145, 0, 0.0773], ["Ca", "4i", 0.1488, 0, 0.5687], ["Cu", "4i", 0.4981, 0, 0.7131], ["O", "4i", 0.001, 0, 0.286], ["O", "4i", 0.3412, 0, 0.6483], ["O", "4i", 0.3474, 0, 0.2018]], "relaxed_in": "r²SCAN+U (U = 3 eV on Cu)", "before_relaxation": {"source": "a calculated one from the Alexandria database", "space_group": "C2/m", "cell": {"a": 13.099, "b": 3.978, "c": 7.228, "beta": 105.66}, "sites": [["Ba", "4i", 0.1449, 0, 0.0777], ["Ca", "4i", 0.1473, 0, 0.5681], ["Cu", "4i", 0.4977, 0, 0.7152], ["O", "4i", 0.0009, 0, 0.285], ["O", "4i", 0.3416, 0, 0.6478], ["O", "4i", 0.3487, 0, 0.201]]}}, "values": {"formation_energy_eV_per_atom": -2.333, "energy_above_hull_meV_per_atom": 41, "band_gap_eV": 1.68, "gap_is_direct": false, "least_direct_gap_eV": 1.71, "density_g_per_cm3": 5.47, "volume_Å3_per_atom": 14.62, "magnetic_order": "antiferromagnetic", "kind_of_order_is_decided_in_this_method": true, "net_moment_μB_per_formula_unit": 0.0, "dimensions_of_bonding": 3, "is_polar": false, "nearest_neighbours_Å": {"Cu–O": 1.94, "Ca–O": 2.39, "Ba–O": 2.55}, "neighbours": {"Ba": "7 O at 2.55 to 2.81 Å", "Ca": "7 O at 2.39 to 2.54 Å", "Cu": "4 O (1 at 1.94, 2 at 1.95 and 1 at 1.98 Å) [CuO₄ square]", "O1": "2 Cu at 1.95 Å (179° apart), 2 Ca at 2.39 and 2.44 Å and 2 Ba at 2.69 and 2.78 Å", "O2": "1 Cu at 1.98 Å, 3 Ca (1 at 2.42 and 2 at 2.52 Å) and 2 Ba at 2.74 Å", "O3": "1 Cu at 1.94 Å, 2 Ca at 2.54 Å and 3 Ba (1 at 2.55 and 2 at 2.81 Å)"}, "shortest_distances_of_other_pairs_Å": {"Cu–Cu": 3.05, "Ca–Cu": 3.08, "Ba–Cu": 3.32, "Ba–Ca": 3.49, "Ca–Ca": 3.62, "Ba–Ba": 3.65}, "lowest_mixture_of_other_formulas": [{"formula": "BaCuO2", "space_group": "Cmcm", "share_of_atoms": 0.667, "formation_energy_eV_per_atom": -1.914, "structure_is_from": "the Materials Project"}, {"formula": "CaO", "space_group": "Fm-3m", "share_of_atoms": 0.333, "formation_energy_eV_per_atom": -3.293, "structure_is_from": "the Materials Project"}], "energy_above_that_mixture_meV_per_atom": 41}, "notes_on_the_results": {"notes": ["Through its 7 O, Ba shares faces with 2 Ca, edges with 5 Ba, 2 Ca and 4 Cu, and corners with 6 Ca and 1 Cu. Through its 7 O, Ca shares faces with 2 Ba, edges with 2 Ba, 5 Ca and 4 Cu, and corners with 6 Ba and 1 Cu. Through its 4 O, Cu shares edges with 4 Ba and 4 Ca, and corners with 1 Ba, 1 Ca and 2 Cu (Cu–O–Cu 179°).", "Occupations of the d shells' natural orbitals, out of 1 for each spin, with U = 3 eV on Cu: Cu, majority 1.00 × 3, 0.97 × 2 and minority 1.00 × 3, 0.96, 0.50.", "The electrons with a U may settle in several states, and this is the lowest that a search found in this cell."]}, "run_times": {"relaxation_and_ground_state": ["The learned potential PET-MAD, first guess at the structure, which DFT may not use (12 atoms): 10 s on 4 vCPUs (Intel Xeon).", "r²SCAN+U single point, 7 runs (12 atoms): from 21 s to 29 s (both of those: 72 k-points, spin-polarised) on 4 vCPUs (AMD EPYC), summing to 2.8 min.", "r²SCAN+U single point, 21 runs (spin-polarised): from 10 s (12 atoms, 160 k-points, light settings) to 68 s (12 atoms, 540 k-points) on 16 vCPUs, summing to 8.4 min.", "r²SCAN+U search for the lowest filling of the orbitals, 4 runs (spin-polarised, light settings): from 12 s to 37 s (both of those: 12 atoms, 16 k-points) on 4 vCPUs (AMD EPYC), summing to 99 s.", "r²SCAN+U relaxation, 8 runs: from 22 s (12 atoms, 240 k-points, spin-polarised, 5 steps) to 45 s (12 atoms, 540 k-points, spin-polarised, 4 steps) on 16 vCPUs (AMD EPYC), summing to 3.9 min.", "r²SCAN+U single point with band energies, 4 runs (24 atoms, 120 k-points, spin-polarised): from 35 s (bands at 15 k-points) to 52 s (bands at 61 k-points) on 16 vCPUs (AMD EPYC), summing to 2.9 min.", "Together these used 4.4 vCPU-hours."]}}